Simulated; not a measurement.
{"formula": "YbB2", "space_group": "P6/mmm", "property": "surface energy and work function", "of": {"face": "(1 0 -1 1)", "termination": "B, with Yb at 0.38 Å beneath it as cut"}, "method": {"name": "r²SCAN on a slab", "program": "dft", "known_error": "In our r²SCAN tests on four faces of Fe and Ni, work functions were 0.25 to 1.0 eV too low, and Fe's mean surface energy matched measurement; other magnets' are untested."}, "notes": ["The slab was started in the crystal's magnetic order, and no other was tried at the face.", "Its f electrons can settle in other orbitals than the crystal's, which isn't checked directly. In our tests that moved a metal's surface energy by about 0.1 J/m², and made an oxide's far too high.", "The surface stress is rough: in our test on one face of a metal, it went from 0.8 to 1.9 N/m with the mesh and the thickness.", "The moments are sizes, for each element's outermost atoms, however deep those lie. Each is within a sphere whose radius is about 0.4 of its atom's shortest bond, so a change in that bond at the face changes the value by that alone.", "The cut breaks 39.1 Yb–B (2.67 Å), 13.0 Yb–Yb (3.24 Å) and 6.5 B–B (1.87 Å) bonds per nm², for the two new faces together.", "The slab is bare and stoichiometric. A learned potential (PET-OMat) chose its cut and starting positions, from which r²SCAN relaxed it. A reconstruction may have been missed, and no other thickness was tried.", "The values leave out spin–orbit coupling.", "The remaining notes are on the crystal's structure and ground state.", "r²SCAN binds trivalent Yb too weakly, by about 0.6 eV for each Yb atom beyond its usual error, and divalent YbCl₂ by 0.4, in our tests against measurement. It also puts Yb's filled 4f levels too high, which narrows the gap of a compound of divalent Yb or closes it."], "caution": "Some of these results are doubtful; see the notes after them.", "values": {"surface_energy_J_per_m2": 1.66, "work_function_eV": 2.98, "tensile_surface_stress_averaged_over_directions_N_per_m": 1.9, "outer_atoms_move_out_from_slab_middle_A": {"B": -0.31}, "moment_within_spheres_of_topmost_atoms_μB": {"Yb": 0.03}, "their_moment_within_spheres_in_the_crystal_μB": {"Yb": 0.39}}, "structure": {"cell": {"a": 3.237, "c": 3.822}, "sites": [["Yb", "1a", 0, 0, 0], ["B", "2d", "1/3", "2/3", 0.5]], "relaxed_in": "r²SCAN", "starting_structure": "a measured one from the Crystallography Open Database", "slab": {"atoms": 30, "thickness_A": 11.3, "surface_cell": {"a": 5.01, "b": 6.47, "gamma": 71.1}}}, "ground_state": {"method": "r²SCAN", "program": "dft", "energy_above_hull_meV_per_atom": 16, "magnetic_order": "antiferromagnetic", "kind_of_order_is_decided_in_this_method": false}, "notes_on_the_results": {"notes": ["Those differ slightly, which adds to the error of any difference between the runs, and can by itself fail a check.", "The remaining notes are on the crystal's structure and ground state.", "The magnetic order is undecided, since the lowest states are too close to rank with confidence. DFT often gives a metal weak moments that the real one lacks, so this one's may not be real.", "Spin–orbit coupling takes the ground state's density of states at the Fermi level from 1.57 to 2.02 per eV per atom. So large a change may come from a sharp peak, and is then unreliable.", "Spin–orbit coupling takes the ground state's largest spin moment from 0.38 to 0.20 μB."]}, "run_times": {"this_property": ["The learned potential PET-OMat, first guess at the structure, which DFT may not use (6 atoms): 8 s on 4 vCPUs (AMD EPYC).", "The learned potential PET-OMat, screening and relaxations of candidate slabs, 3 runs (at most 96 atoms): from 22 s (1 face) to 99 s (12 faces) on 16 vCPUs (AMD EPYC), summing to 2.4 min.", "r²SCAN relaxation in a fixed cell, 3 runs (spin-polarised, cell with vacuum): from 73 s (24 atoms, 60 k-points, 5 steps) to 6.9 min (36 atoms, 48 k-points, 5 steps) on 16 vCPUs (Intel Xeon), summing to 11 min.", "r²SCAN single point, 4 runs (spin-polarised): from 54 s (6 atoms, 2,871 k-points) to 8.5 min (36 atoms, 85 k-points, cell with vacuum) on 16 vCPUs (Intel Xeon), summing to 14 min.", "r²SCAN relaxation in a fixed cell, with its SCF unconverged, 2 runs (spin-polarised, cell with vacuum): 3.5 min (12 atoms, 120 k-points) and 19 min (18 atoms, 84 k-points, 3 steps) on 16 vCPUs (Intel Xeon).", "r²SCAN relaxation in a fixed cell, 2 runs (spin-polarised, cell with vacuum): 22 min (18 atoms, 84 k-points, 4 steps) and 22 min (12 atoms, 120 k-points, 5 steps) on 16 vCPUs (Intel Xeon).", "r²SCAN single point, 6 runs (spin-polarised): from 68 s (6 atoms, 2,890 k-points) to 22 min (18 atoms, 170 k-points, cell with vacuum) on 16 vCPUs (Intel Xeon), summing to 44 min.", "Together these used 37 vCPU-hours.", "These runs were for 5 cuts of its faces together."]}}